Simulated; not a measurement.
{"formula": "CuCdF4", "space_group": "I4/mcm", "property": "electronic permittivity and Born charges", "method": {"name": "HSE06 perturbation theory, with the ions held, on the structure from r²SCAN, in its magnetic order", "program": "dft", "known_error": "In our tests of HSE06 on 15 magnetic insulators, beside four in which it gave no value or didn't finish, the electronic permittivity was typically 6% from the measured one, and no crystal's mean error was much over 10%, except in two compounds of Eu, whose values were 20 and 51% too high."}, "notes": ["The indices and the reflectance, at normal incidence, hold well below the gap and above the vibrations, and the polarisability is by Clausius and Mossotti's relation. A single permittivity is a mean over directions, and the single index and the reflectance follow from the mean electronic permittivity. The principal indices are listed lowest first, and the birefringence is their spread.", "Tensors have x along a and y in the plane of a and b, and a Born tensor is that of the atom at its site's listed position, with a row for each direction of the field.", "The structure's stability wasn't tested in HSE06.", "The remaining notes are on the crystal's structure and ground state.", "r²SCAN can choose the wrong magnetic order, or give one to a crystal that really has none."], "caution": "The crystal's structure or ground state is in some doubt; see the notes after the results.", "values": {"electronic_permittivity": 2.51, "refractive_index": 1.58, "principal_refractive_indices": [1.576, 1.576, 1.599], "birefringence": 0.023, "reflectance_below_the_gap": 0.051, "electronic_polarisability_Å3_per_formula_unit": 5.83, "electronic_permittivity_tensor": [[2.48, 0, 0], [0, 2.48, 0], [0, 0, 2.56]], "born_charges_e": [{"site": "Cu", "mean": 2.08, "tensor": [[1.93, 0.42, 0], [0.42, 1.93, 0], [0, 0, 2.4]]}, {"site": "Cd", "mean": 2.5, "tensor": [[2.56, 0, 0], [0, 2.56, 0], [0, 0, 2.38]]}, {"site": "F", "mean": -1.15, "tensor": [[-1.12, -0.01, -0.24], [-0.01, -1.12, -0.24], [-0.25, -0.25, -1.19]]}]}, "structure": {"cell": {"a": 5.333, "c": 10.272}, "sites": [["Cu", "4d", 0, 0.5, 0], ["Cd", "4a", 0, 0, 0.25], ["F", "16l", 0.1815, 0.6815, 0.1277]], "relaxed_in": "r²SCAN", "starting_structure": "a measured one from the Crystallography Open Database"}, "ground_state": {"method": "r²SCAN", "program": "dft", "energy_above_hull_meV_per_atom": 0, "magnetic_order": "antiferromagnetic"}, "notes_on_the_results": {"notes": ["The remaining notes are on the crystal's structure and ground state.", "Without a U, the gap in r²SCAN of a compound with moments on an open d shell can be several times too narrow."]}, "run_times": {"this_property": ["HSE06 single point (24 atoms, 16 k-points, spin-polarised): 21 s on 16 vCPUs (AMD EPYC).", "HSE06 DFPT permittivity and Born charges with their ground state (24 atoms, 16 k-points, further k-points of its own for the field's response, spin-polarised): 4.6 min on 32 vCPUs (AMD EPYC).", "Together these used 2.5 vCPU-hours."]}}